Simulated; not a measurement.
{"material": "amorphous As₂₃Se₆₁Te₁₆", "nominal_atomic_percent": {"As": 23.0, "Se": 61.0, "Te": 16.0}, "how_its_cells_were_made": "A learned potential (a NEP) cooled 6 melts of about 100 atoms (starting temperature 1200 K) at 0.7 K/ps, under 0.3 GPa, and another, PET-MAD, annealed them. VASP, in r²SCAN+rVV10 without spin, then relaxed each glass's atoms and volume at 0 K. The melts were cooled under a load, which was chosen to bring six trial glasses near their measured densities. So fast a quench leaves more disorder than a real glass has, and the composition may really crystallise or unmix.", "cell": "Number 6 of 6. One cell's values scatter about the glass's.", "atoms_in_the_cell": {"As": 24, "Se": 62, "Te": 16}, "structure": {"method": "A learned potential's quench, last relaxed in r²SCAN+rVV10 by our DFT code.", "cubic_cell_side_angstrom": 14.678, "positions_angstrom": {"As": [[6.57, 13.06, 8.56], [3.47, 5.64, 9.46], [9.6, 3.3, 9.09], [11.34, 5.9, 13.48], [7.21, 9.79, 5.06], [10.55, 1.02, 5.64], [1.37, 8.26, 8.03], [8.66, 1.73, 13.19], [11.98, 12.82, 13.23], [4.78, 7.51, 12.53], [3.06, 2.02, 12.41], [9.45, 0.74, 2.05], [0.34, 14.3, 11.23], [0.94, 2.2, 0.09], [0.94, 1.6, 7.2], [4.74, 9.59, 2.79], [0.79, 3.83, 3.16], [10.38, 8.14, 4.03], [7.7, 5.16, 12.45], [0.74, 11.84, 13.71], [6.79, 0.12, 5.3], [14.31, 11.04, 3.31], [10.16, 5.17, 6.36], [4.75, 1.46, 2.67]], "Se": [[3.26, 7.72, 10.67], [1.51, 0.32, 1.56], [10.93, 5.95, 3.03], [4.3, 5.34, 13.48], [13.32, 2.69, 0.61], [6.45, 5.28, 6.23], [0.51, 11.89, 11.25], [7.6, 0.59, 8.48], [11.2, 1.72, 9.98], [12.04, 4.93, 4.83], [6.91, 10.65, 2.76], [13.6, 1.94, 6.02], [10.59, 2.26, 3.56], [5.06, 3.37, 6.64], [5.52, 1.78, 12.06], [2.88, 6.51, 7.29], [13.37, 5.15, 12.48], [9.16, 8.95, 8.9], [7.0, 7.24, 11.56], [1.07, 6.11, 4.0], [2.14, 3.95, 1.19], [1.23, 10.63, 5.06], [12.95, 2.87, 12.95], [4.89, 9.18, 5.2], [14.22, 6.79, 8.58], [2.46, 1.21, 5.37], [8.1, 7.55, 4.58], [7.86, 14.35, 14.1], [13.22, 11.09, 14.36], [12.21, 11.43, 4.46], [9.92, 5.5, 11.53], [6.71, 6.14, 8.47], [1.02, 13.89, 7.77], [3.72, 0.33, 0.79], [8.97, 2.88, 6.68], [9.66, 8.83, 0.44], [1.39, 4.58, 10.23], [5.79, 12.85, 6.27], [4.44, 13.66, 9.64], [2.47, 3.5, 4.87], [5.54, 10.65, 11.91], [0.13, 8.77, 6.05], [4.67, 5.59, 3.07], [9.05, 13.9, 4.89], [12.01, 8.23, 13.34], [2.22, 2.39, 10.17], [2.52, 14.36, 12.3], [11.53, 7.7, 6.11], [10.01, 0.43, 11.55], [11.4, 4.76, 8.38], [14.0, 8.25, 12.04], [10.01, 2.42, 0.37], [5.88, 14.08, 3.19], [8.03, 5.69, 0.17], [3.28, 11.41, 2.37], [7.4, 7.88, 0.57], [13.54, 8.87, 2.57], [13.73, 14.49, 13.29], [11.39, 13.97, 1.6], [9.7, 12.2, 10.28], [6.44, 2.63, 1.41], [1.95, 9.72, 13.81]], "Te": [[5.71, 2.34, 8.86], [13.04, 14.13, 5.0], [4.45, 6.96, 0.93], [12.25, 11.87, 10.72], [13.21, 13.3, 7.65], [10.58, 10.0, 7.04], [13.03, 8.75, 9.73], [1.04, 7.69, 1.99], [6.72, 8.68, 8.22], [6.06, 13.94, 12.1], [6.93, 4.42, 3.15], [10.43, 11.67, 1.99], [4.12, 11.09, 9.92], [4.03, 11.07, 14.52], [9.75, 12.97, 7.86], [9.19, 11.15, 14.12]]}}, "density": {"method": "The volume that VASP's r²SCAN+rVV10 gave after the learned potential's quench.", "known_error": "It was about 4% under the measured density in 32 chalcogenide glasses and films.", "g_per_cm3": 4.59}, "thermal_conductivity": {"method": "Calculated by the harmonic theory of Allen and Feldman, in r²SCAN+rVV10 without spin, by our plane-wave PAW DFT code. That relaxed the cell's atoms again at its volume, to 0.003 eV/Å, and found its force constants by perturbation theory, at 300 eV and Γ. They were interpolated to 4×4×4 wavevectors. The long-ranged forces of the Born charges are left out in this cell, where the filled and empty levels at that k-point, which may be a defect's, lie within 0.5 eV, and the levels there are smeared by 0.05 eV. A mode's diffusivity sums its couplings to the others by the heat flux, and we gave that sum's delta function a Gaussian's standard deviation of 0.33 meV, which is four spacings of the lower half of the modes. The modes have Bose–Einstein statistics, and the structure is frozen at every temperature. Anharmonicity, the long free paths of sound waves, any electrons' heat and a film's interfaces are left out.", "known_error": "It usually reads low, and it failed its check on changes. For about 35 chalcogenide glasses and films at room temperature, it gave a median of about 0.75 of the measured value, and 0.6 to 1.15 for eight in ten. Most bulk selenides read about 0.7, as did Ge₂Sb₂Te₅, the best-measured film, while one laboratory's films and two Te-rich glasses mostly read high. It followed the changes among bulk Ge–Ga–Se glasses, but among like tellurides it did worse than assuming none. Other temperatures are unchecked, and many such glasses soften or crystallise below 600 K.", "cautions": ["Some of these results are doubtful; see the notes after them."], "at_300_k_w_per_m_k": 0.15, "along_x_y_and_z_at_300_k_w_per_m_k": [0.146, 0.155, 0.15], "by_temperature_w_per_m_k": {"100 K": 0.139, "150 K": 0.146, "200 K": 0.148, "250 K": 0.149, "300 K": 0.15, "400 K": 0.151, "500 K": 0.151, "600 K": 0.151}, "notes_on_the_results": {"cautions": ["In this cell, some interpolated modes away from Γ are imaginary, and are left out."]}}, "run_times": ["r²SCAN+rVV10 relaxation, perturbation theory and Allen–Feldman sums in our DFT code (102 atoms): 2,973 s on 16 vCPUs (AMD EPYC)."]}